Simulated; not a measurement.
{"formula": "Mg3TiCo2", "space_group": "Fd-3m", "property": "plasma frequency and Fermi velocity", "method": {"name": "r²SCAN", "program": "The DFT code and BoltzTraP2 26.3.1", "known_error": "In our tests on 28 metals, its plasma frequencies missed the measured ones by 13% in the median and were mostly too high, most of all in the magnets Fe and FeSn, at 1.7 and 2.6 times the measured."}, "notes": ["BoltzTraP2 interpolated the bands from 145 irreducible k-points. The sums over the Fermi surface are at 300 K, without spin–orbit coupling. The plasma frequency is Drude's, unscreened. All electrons are taken to have one mean free path λ, which isn't calculated. Correlations that make electrons heavier are left out.", "These are the figures of the magnetic order that is given, and can change much with that order.", "The remaining notes are on the crystal's structure and ground state.", "r²SCAN puts the magnetic metals Cr, Fe and Co too low in energy beside many of their compounds, so one that has been made can seem unstable, most of all where that element is among its competing phases.", "r²SCAN can give a metal moments that are too large, or that the real one lacks, and can choose the wrong order."], "structure": {"origin_choice": 2, "cell": {"a": 11.577}, "sites": [["Mg", "48f", 0.4301, 0.125, 0.125], ["Ti", "16c", 0, 0, 0], ["Co", "32e", 0.2061, 0.2061, 0.2061]], "relaxed_in": "r²SCAN", "starting_structure": "a guess, made by putting other elements into another crystal's structure, and relaxing or resizing it with learned potentials"}, "values": {"plasma_frequency_eV": 2.04, "rms_fermi_velocity_1e5_m_per_s": 2.23, "resistivity_times_mean_free_path_1e-16_ohm_m2": 28.6}, "ground_state": {"method": "r²SCAN", "program": "dft", "energy_above_hull_meV_per_atom": 93, "magnetic_order": "antiferromagnetic"}, "notes_on_the_results": {"notes": ["On their own k-mesh, these sums have 0.52 states per eV and atom at the Fermi level."]}, "run_times": {"this_property": ["r²SCAN single point with band energies, 7 runs (24 atoms, 6×6×6 k-mesh, spin-polarised): from 38 s (bands at 16 k-points) to 9.2 min (bands at 320 k-points) on 16 vCPUs, summing to 23 min.", "BoltzTraP2, band interpolation and Boltzmann transport, 4 runs (24 atoms, 18 bands): from 4 s (16 irreducible k-points) to 5 s (145 irreducible k-points) on 4 vCPUs (AMD EPYC), summing to 17 s.", "Together these used 6.2 vCPU-hours."]}}